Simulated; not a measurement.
{"formula": "Cd2SnO4", "space_group": "Pbam", "property": "relaxed structure and ground state", "method": {"name": "revPBE", "program": "dft", "in_general": "The crystal is relaxed with density functional theory in a plane-wave PAW code, using revPBE, a GGA functional, with spin. DFT starts from a learned potential's guess (PET-MAD or PET-OMat) where that lies near the starting structure, and from the starting structure too where the guess goes far. A few collinear magnetic orders are tried wherever a moment survives, and the relaxation keeps the starting symmetry unless such an order lowers it. All this is at 0 K, for perfectly ordered crystals, without zero-point energy, spin–orbit coupling, a Hubbard U or long-range dispersion forces."}, "structure": {"cell": {"a": 5.687, "b": 10.205, "c": 3.261}, "sites": [["Cd", "4g", 0.0596, 0.3237, 0], ["Sn", "2b", 0, 0, 0.5], ["O", "4g", 0.2353, 0.0389, 0], ["O", "4h", 0.1341, 0.809, 0.5]], "relaxed_in": "revPBE", "starting_structure": "a measured one from the Crystallography Open Database", "before_relaxation": {"space_group": "Pbam", "cell": {"a": 5.546, "b": 9.888, "c": 3.193}, "sites": [["Cd", "4g", 0.058, 0.32, 0], ["Sn", "2b", 0, 0, 0.5], ["O", "4g", 0.21, 0.05, 0], ["O", "4h", 0.13, 0.81, 0.5]]}}, "values": {"volume_Å3_per_atom": 13.52, "density_g_per_cm3": 7.15, "formation_energy_eV_per_atom": -1.167, "band_gap_eV": 0.41, "least_direct_gap_eV": 0.43, "magnetic_order": "none"}, "measured": ["Measured at an unlisted temperature: a = 5.546 Å, b = 9.888 Å and c = 3.193 Å (Trömel, Zeitschrift für anorganische und allgemeine Chemie 371, 237, 1969; COD 1522049). The relaxed volume is 8.1% larger. In the measured cell, the relaxed fractional coordinates put every atom within 0.18 Å of its measured place."], "notes_on_the_results": {"notes": ["Relaxed Cd₂SnO₄: space group Pbam, 14 atoms in the primitive cell, 13.52 Å³ per atom, 7.15 g/cm³", "Neighbours: Cd has 6 O (1 at 2.32, 4 at 2.39 and 1 at 2.49 Å) [CdO₆ trigonal prism]. Sn has 6 O (2 at 2.09 and 4 at 2.15 Å) [SnO₆ octahedron, angles 81 to 99°]. O1 has 2 Sn at 2.15 Å and 2 Cd at 2.32 and 2.49 Å. O2 has 1 Sn at 2.09 Å and 4 Cd at 2.39 Å. The shortest Cd–Cd distance is 3.22 Å, Sn–Sn 3.26 Å and Cd–Sn 3.49 Å.", "DFT ends in this structure both from the starting structure and from a learned potential's guess.", "Formation energy: −1.167 eV per atom, from hcp Cd (space group P6_3/mmc), grey Sn (space group Fd-3m) and O₂ molecules.", "Magnetism: no moments survive from a start with parallel spins.", "Band gap (revPBE): 0.41 eV, indirect, from the zone-boundary point k = (0, 0, 0.5) to Γ. The least direct gap is 0.43 eV, at Γ. Here k is in the reciprocal axes of the conventional cell."]}, "run_times": {"this_calculation": ["revPBE single point, 5 runs (14 atoms): from 19 s (192 k-points) to 29 s (60 k-points, spin-polarised) on 4 vCPUs, summing to 1.9 min.", "revPBE relaxation, 2 runs (14 atoms): 33 s (60 k-points, 6 steps) and 42 s (112 k-points, 7 steps) on 4 vCPUs (Intel Xeon).", "revPBE single point with band energies (14 atoms, 112 k-points, bands at 148 k-points): 5 s on 16 vCPUs (AMD EPYC).", "revPBE single point with band energies (14 atoms, 112 k-points, bands at 22 k-points): 17 s on 4 vCPUs (Intel Xeon).", "Together these used 15 vCPU-minutes."]}}